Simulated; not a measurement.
{"formula": "K3AuPb4", "space_group": "Pmmn", "property": "Mössbauer parameters", "of": {"nucleus": "197Au"}, "method": {"name": "r²SCAN", "program": "dft", "known_error": "Those of linear gold(I) were 11 to 38% too small, and those of square-planar gold(III) up to 1.9 mm/s off, most of all where the measured one is near zero."}, "notes": ["Spin–orbit coupling is left out, which can move the gradients at and beside Au and Pb. In our tests it moved some heavy elements' by next to nothing, and Bi's in Bi₂Se₃ by over half.", "The line was fitted to shifts from −1.47 to +2.45 mm/s, so one outside that range may be further off.", "The remaining notes are on the crystal's structure and ground state.", "Without spin–orbit coupling, the gap in r²SCAN of a compound of Pb, Bi or Po can be far wider than the real one, as it is in PbTe and Bi₂Te₃."], "structure": {"origin_choice": 2, "cell": {"a": 6.978, "b": 12.757, "c": 6.842}, "sites": [["K", "2a", 0.25, 0.25, 0.057], ["K", "4e", 0.25, -0.001, 0.6725], ["Au", "2b", 0.25, 0.75, 0.8158], ["Pb", "4e", 0.25, 0.622, 0.1659], ["Pb", "4f", 0.5136, 0.25, 0.5364]], "relaxed_in": "r²SCAN", "starting_structure": "a calculated one, made by putting other elements into a structure from the Materials Project or the Crystallography Open Database and relaxing it with the learned potential PET-OMat"}, "values": {"sites": {"Au": {"isomer_shift_mm_per_s": null, "quadrupole_splitting_mm_per_s": -4.07, "Vzz_1e21_V_per_m2": -38.2, "asymmetry": 0.16, "Vzz_axis": "along c"}}}, "ground_state": {"method": "r²SCAN", "program": "dft", "energy_above_hull_meV_per_atom": 0, "magnetic_order": "none"}, "notes_on_the_results": {"notes": ["The parameters are for atoms at rest. Velocities are for the γ ray of 77.3 keV. The splitting has the sign of eQVzz, for the ground level's tabulated quadrupole moment Q of +547 mb (Stone, IAEA, INDC(NDS)-0833, 2021).", "At Au the isomer shift comes out as +3.86 mm/s.", "By Löwdin's projections in the DFT code, Au's d orbitals hold 9.76 electrons, and dxy + dx²−y² − (dxz + dyz)/2 − dz² is +0.09, with z along the axis of Vzz. These counts move charge from anions to cations, so they compare only between sites with like neighbours, and to about 0.03 electron. A positive imbalance makes Vzz more positive, but uneven p orbitals, which aren't counted, often outweigh it.", "The isomer shift is against a source in Pt, from the density at the nucleus by a straight line that is fitted to the measured shifts of 12 sites. It misses those by nearly a fifth of their range, so the shift isn't given as a value."]}, "run_times": {"this_property": ["r²SCAN single point with electric field gradients (16 atoms, 64 k-points): 45 s on 4 vCPUs (Intel Xeon).", "r²SCAN single point (16 atoms, 64 k-points): 68 s on 4 vCPUs (Intel Xeon).", "Together these used 7.5 vCPU-minutes."]}}